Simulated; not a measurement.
{"formula": "Cs3Tl3CaCl8", "space_group": "R-3m", "property": "orbital make-up of the electronic states", "method": {"name": "r²SCAN+rVV10, with Löwdin's projections of the states", "program": "our DFT code", "known_error": "In our tests on 61 crystals, our DFT code and VASP agreed within 0.05 eV on a centre and 1 point on a share nine times in ten, but another choice of orbitals often changes a share by 10 to 60% of itself, and typically moves a centre by 0.1 eV, or by 0.3 for an early metal's d and 0.7 for a metal's p."}, "notes": ["Our DFT code projects the states on free atoms' orbitals, made orthogonal by Löwdin's method, and our own script averages over energy, so counts and shares are approximate.", "A shell's centre is the mean energy of the middle 80% of its filled states, over all its element's atoms, and its marks are the means around their 10% and 90% points. Its count includes its share of the bonds, so a formally empty shell has one too.", "Energies are from the valence-band top, and states are counted down to −17 eV. A shell may have gaps between its marks, so its centre is a mean and needn't be a level. Weight in a distant band can pull a mark far out, and the centre too.", "The shares of the highest filled and the lowest empty state are means over any states that are degenerate with them. Those within 0.3 eV can differ, since a flatter band nearby can outweigh that state.", "The rest of the states lies in shells that aren't named, such as most elements' outer s, or in no orbital, as between the atoms. Most metals' empty p shells aren't projected on, so their neighbours' counts and shares take in part of that weight.", "The empty d shell of Ca is projected on for the shares, and not for the counts.", "The empty d shell of Cs isn't projected on, so the other atoms' shares take in part of that weight.", "The d shell of Ca is wide enough to take in part of the neighbours' states, so its weight in the filled states can be too high.", "These states are calculated without spin–orbit coupling, which would split Cs 5p and Tl 6p.", "The remaining notes are on the crystal's structure and ground state.", "Without spin–orbit coupling, the gap in r²SCAN+rVV10 of a halide of Tl or Pb is typically about 10% too narrow.", "With spin–orbit coupling a gap in r²SCAN+rVV10 is usually too narrow, so it needn't be nearer the real one than the gap without."], "values": {"filled_shells": {"Cs 5p": {"electrons_per_atom": 6.0, "centre_eV": -6.8, "lower_mark_eV": -7.0, "upper_mark_eV": -6.5}, "Tl 6s": {"electrons_per_atom": 1.9, "centre_eV": -2.9, "lower_mark_eV": -4.0, "upper_mark_eV": -0.1}, "Tl 6p": {"electrons_per_atom": 0.7, "centre_eV": null, "lower_mark_eV": null, "upper_mark_eV": -1.4}, "Cl 3p": {"electrons_per_atom": 5.7, "centre_eV": -1.49, "lower_mark_eV": -2.5, "upper_mark_eV": -0.7}}, "shares_within_0.3_eV_of_the_valence_band_top_percent": {"Cl 3p": 66, "Tl 6s": 30, "Ca 3d": 1, "the rest": 2}, "shares_within_0.3_eV_of_the_conduction_band_bottom_percent": {"Tl 6p": 67, "Cl 3p": 5, "Ca 3d": 1, "the rest": 26}, "shares_of_the_highest_filled_state_percent": {"Cl 3p": 68, "Tl 6s": 30, "the rest": 2}, "shares_of_the_lowest_empty_state_percent": {"Tl 6p": 65, "Cl 3p": 4, "the rest": 31}}, "structure": {"cell": {"a": 9.07, "c": 23.767}, "sites": [["Cs", "9d", 0.5, 0, 0.5], ["Tl", "9e", 0.5, 0, 0], ["Ca", "3a", 0, 0, 0], ["Cl", "6c", 0, 0, 0.2574], ["Cl", "18h", 0.1441, 0.8559, 0.0662]], "relaxed_in": "r²SCAN+rVV10", "starting_structure": "a calculated one from the Alexandria database"}, "ground_state": {"method": "r²SCAN+rVV10", "program": "our DFT code", "energy_above_hull_meV_per_atom": 62, "magnetic_order": "none"}, "notes_on_the_results": {"notes": ["Part of Tl 6p lies far down, among the s bands, which pull its lower mark down to −13.7 eV, and can pull its centre too, which comes out at −4.04 eV, so neither is given as a value.", "The highest energy at which Cs 5p holds most of the states is −6.64 eV, and the next band begins 2.60 eV above that."]}, "run_times": {"this_property": ["Our DFT code, r²SCAN+rVV10 single point with density of states, 2 runs (15 atoms, 4×4×4 k-mesh, 8×8×8 k-mesh for the density of states): 36 to 60 s each on 16 vCPUs (Intel Xeon).", "Of these, the runs added for the analysis of the shells (methods run: r²SCAN+rVV10) used 9.6 vCPU-minutes.", "Of these, the runs added for the analysis of the band edges (methods run: r²SCAN+rVV10) used 16 vCPU-minutes.", "A calculation may also rest on runs that weren't added for it."]}}